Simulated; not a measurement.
{"formula": "HfCr2Al5", "space_group": "I4/mmm", "property": "orbital make-up of the electronic states", "method": {"name": "r²SCAN, with Löwdin's projections of the states", "program": "our DFT code", "known_error": "In our tests on 61 crystals, our DFT code and VASP agreed within 0.05 eV on a centre and 1 point on a share nine times in ten, but another choice of orbitals often changes a share by 10 to 60% of itself, and typically moves a centre by 0.1 eV, or by 0.3 for an early metal's d and 0.7 for a metal's p."}, "notes": ["Our DFT code projects the states on free atoms' orbitals, made orthogonal by Löwdin's method, and our own script averages over energy, so counts and shares are approximate.", "A shell's centre is the mean energy of the middle 80% of its filled states, over all its element's atoms, and its marks are the means around their 10% and 90% points. Its count includes its share of the bonds, so a formally empty shell has one too.", "Energies are from the Fermi level, and states are counted down to −17 eV. A shell may have gaps between its marks, so its centre is a mean and needn't be a level. Weight in a distant band can pull a mark far out, and the centre too.", "Densities of states are of both spins, and are converged to about 5%, except beside narrow peaks and in dips. Those at the Fermi level are averaged over about 0.1 eV, so beside a steep edge they take in its tail.", "The rest of the states lies in shells that aren't named, such as most elements' outer s, or in no orbital, as between the atoms. Most metals' empty p shells aren't projected on, so their neighbours' counts and shares take in part of that weight.", "These states are calculated without spin–orbit coupling, which would split Hf 5d.", "The remaining notes are on the crystal's structure and ground state.", "r²SCAN puts the magnetic metals Cr, Fe and Co too low in energy beside many of their compounds, so one that has been made can seem unstable, most of all where that element is among its competing phases.", "r²SCAN can give a metal moments that are too large, or that the real one lacks, and can choose the wrong order."], "structure": {"cell": {"a": 4.03, "c": 15.448}, "sites": [["Hf", "2a", 0, 0, 0], ["Cr", "4e", 0, 0, 0.2447], ["Al", "2b", 0, 0, 0.5], ["Al", "8g", 0, 0.5, 0.1355]], "relaxed_in": "r²SCAN", "starting_structure": "a calculated one from the Alexandria database"}, "values": {"filled_shells": {"Hf 5d": {"electrons_per_atom": 3.5, "centre_eV": -2.63, "lower_mark_eV": -6.0, "upper_mark_eV": -0.7}, "Cr 3d": {"electrons_per_atom": 5.1, "centre_eV": -2.35, "lower_mark_eV": -4.3, "upper_mark_eV": -0.9}, "Al 3p": {"electrons_per_atom": 2.2, "centre_eV": -3.8, "lower_mark_eV": -7.8, "upper_mark_eV": -1.0}}, "states_at_the_fermi_level_per_eV_per_atom": 0.41, "mean_states_per_eV_per_atom_in_ranges_from_the_fermi_level": {"−1.5 to 0 eV": 0.43, "−0.3 to 0 eV": 0.39, "0 to 0.3 eV": 0.32, "0 to 1.5 eV": 0.55}, "shares_at_the_fermi_level_percent": {"Cr 3d": 37, "Al 3p": 29, "Hf 5d": 19, "the rest": 15}, "states_at_the_fermi_level_per_eV_per_atom_of_its_element": {"Hf 5d": 0.63, "Cr 3d": 0.62, "Al 3p": 0.19}}, "ground_state": {"method": "r²SCAN", "program": "our DFT code", "energy_above_hull_meV_per_atom": 55, "magnetic_order": "antiferromagnetic"}, "notes_on_the_results": {"notes": ["Within 1.5 eV of the Fermi level the density of states, per eV and atom and averaged over about 0.1 eV, is highest (0.84) at +0.80 eV. It stays above half of that from +0.38 to +1.13 eV. Within 1.5 eV of the Fermi level it is lowest (0.29) at +0.25 eV.", "The remaining notes are on the crystal's structure and ground state.", "The crystal's relaxation began in space group C2/m with 8 atoms in the primitive cell, and ended within 0.03 Å of the higher symmetry of space group I4/mmm."]}, "run_times": {"this_property": ["Our DFT code, r²SCAN single point with density of states (8 atoms, 9×9×9 k-mesh, 17×17×17 k-mesh for the density of states, spin-polarised): 2.9 min on 16 vCPUs (Intel Xeon)."]}}